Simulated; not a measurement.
{"formula": "Sc8Ti", "space_group": "I4/mmm", "property": "plasma frequency and Fermi velocity", "method": {"name": "r²SCAN", "program": "The DFT code and BoltzTraP2 26.3.1", "known_error": "In our tests on 28 metals, its plasma frequencies missed the measured ones by 13% in the median and were mostly too high, most of all in the magnets Fe and FeSn, at 1.7 and 2.6 times the measured."}, "notes": ["BoltzTraP2 interpolated the bands from 692 irreducible k-points. The sums over the Fermi surface are at 300 K, without spin–orbit coupling. The plasma frequency is Drude's, unscreened. All electrons are taken to have one mean free path λ, which isn't calculated. Correlations that make electrons heavier are left out.", "These are the figures of the magnetic order that is given, and can change much with that order.", "The remaining notes are on the crystal's structure and ground state.", "r²SCAN can give a metal moments that are too large, or that the real one lacks, and can choose the wrong order."], "structure": {"cell": {"a": 9.683, "c": 4.664}, "sites": [["Sc", "8h", 0.337, 0.337, 0], ["Sc", "8i", 0.3318, 0, 0], ["Ti", "2a", 0, 0, 0]], "relaxed_in": "r²SCAN", "starting_structure": "a calculated one from the Alexandria database"}, "values": {"plasma_frequency_eV": 2.03, "rms_fermi_velocity_1e5_m_per_s": 1.91, "resistivity_times_mean_free_path_1e-16_ohm_m2": 24.5, "lowest_plasma_frequency_eV": 2.01, "highest_plasma_frequency_eV": 2.06, "resistivity_times_mean_free_path_along_best_axis_1e-16_ohm_m2": 23.7, "resistivity_times_mean_free_path_along_worst_axis_1e-16_ohm_m2": 24.9, "spin_polarisation_of_current_percent": 16}, "ground_state": {"method": "r²SCAN", "program": "dft", "energy_above_hull_meV_per_atom": 104, "magnetic_order": "ferrimagnetic"}, "notes_on_the_results": {"notes": ["The plasma frequency is 2.01 eV in the ab plane and 2.06 along c, with a root mean square of 2.03.", "The resistivity times λ is 24.9 × 10⁻¹⁶ Ω m² in the ab plane and 23.7 along c, with a harmonic mean of 24.5.", "The mean plasma frequency is 1.54 eV for the majority spin and 1.32 eV for the minority spin, which add in squares. In these sums the two spins have 0.67 and 0.38 states per eV and atom, with root-mean-square velocities of 1.82 and 2.06 × 10⁵ m/s. With one relaxation time, the current's spin polarisation is 16%, in favour of the majority spin."]}, "run_times": {"this_property": ["r²SCAN single point with band energies, 7 runs (9 atoms, 640 k-points, spin-polarised): from 24 s (bands at 42 k-points) to 52 s (bands at 692 k-points) on 16 vCPUs (AMD EPYC), summing to 4.4 min.", "BoltzTraP2, band interpolation and Boltzmann transport, 4 runs (9 atoms): from 5 s (20 bands, 42 irreducible k-points) to 8 s (22 bands, 692 irreducible k-points) on 4 vCPUs (AMD EPYC), summing to 23 s.", "Together these used 71 vCPU-minutes."]}}